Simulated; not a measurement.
{"step": "CH3C(CH2)(CH3)NH2* → CH3C(CH)(CH3)NH2* + H*", "face": "Co(0001)", "about": "Part of a network of reactions for the thermal atomic layer deposition of Co on itself. The slab was cut from the crystal at rev-vdW-DF2's lattice (a = 2.478, c = 4.003 Å), and is 6.0 Å thick, with its lowest 50% of atoms held. It's a magnet in rev-vdW-DF2, with up to 1.7 μB on an atom, and the learned potentials that proposed its structures take no spin. In rev-vdW-DF2's tests of this slab with Cl, CO and an adatom, a finer k-mesh than the energies' moved an energy of adsorption by up to 0.02 eV (1.2%), a wider cell (where the site was the same) by 0.01 eV (0.7%), and more held layers by 0.02 eV (0.9%), where the percentages are of those energies' mean size. r²SCAN+rVV10 makes the clean slab a stronger magnet than rev-vdW-DF2 does (1.80 μB an atom against 1.67), and can stand apart on it: counted from CH₄ and H₂, it puts a C atom 0.67 eV higher, against at most 0.13 on the pure metals without spin.", "method": "Plane-wave PAW DFT in our DFT code. rev-vdW-DF2 made the structures and vibrations, from starts that learned potentials proposed, and r²SCAN+rVV10, optB88-vdW and RPBE are single points on those structures. optB88-vdW is close kin to rev-vdW-DF2, so their agreement shows little, and RPBE has no dispersion, so it binds large fragments too weakly. A star marks what is adsorbed. Each fragment is alone in its cell on a clean face, where a film that grows is crowded and rough. Energies are electronic, with no zero-point energy unless they say so. The slab is Co64, with its lowest 32 atoms held, in a cell of 0.85 nm² by 25 Å, with a dipole correction. Its k-mesh is 2×2 shifted for structures and 3×3 shifted for energies, which are extrapolated from a Gaussian smearing of 0.2 eV. Each energy had a search for lower electronic states. rev-vdW-DF2's also tested for a magnet, and the other methods have spin only where it found one. Wavenumbers are with the slab held still, so by the reduced mass the stretch of a bond to one of its atoms is too low, by up to about half where that atom is much the lighter. Reactants and products are each at their lowest found, and apart, from runs that aren't among those timed here. Atoms count as bonded within 1.22 times the sum of their covalent radii plus 0.1 Å, and hollows of different stacking aren't told apart.", "search": "The learned potential PET-MAD began 18 scans and 40 guesses with the bonds half made, and refined the lowest, which it also tried at 24 other places. Another learned potential climbed from 32 copies of the lowest tops. DFT tried 2 of the lowest paths, and a lower one may exist. Moves between sites and conformers are taken to be faster than the step. One calculator jumped between all these structures, which is the likely cause of any warning on its trajectory's energy.", "known_errors": ["Against 15 barriers of small molecules on Ru, Rh, Ir and NiAl, derived from measurements (three are those of functionals that match molecular beams, one of them RPBE), the mean absolute error was 0.41 eV (46% of the mean size) in rev-vdW-DF2, 0.50 (55%) in r²SCAN+rVV10, 0.35 (39%) in optB88-vdW and 0.16 (18%) in RPBE. On average rev-vdW-DF2 put the 7 from the gas 0.56 eV (77%) too low, the 5 splittings on the surface 0.29 eV (31%) too low and the 3 recombinations 0.28 eV (22%) too high. In rev-vdW-DF2, 29 differences between them of over 0.2 eV (0.87 on average) were 58% off, and 86% had the right sign. So rev-vdW-DF2 missed our pass mark (0.2 eV and 25%, with differences under 50% off and 85% right in sign). RPBE met it. Trends between faces are barely tested. No measured case had a halogen, a precursor or a large ligand, or was on Mo or a silicide.", "A random 162 steps were searched again on PET-MAD alone, about three times as hard and from another seed. In rev-vdW-DF2 its top was over 0.1 eV lower (about 14% of a typical barrier) in 24, and that much higher in 11. Only 10 of the lower ones were converged saddles that lead to the products, and those were at most 0.5 eV lower.", "As a test of the program alone, VASP made r²SCAN+rVV10 single points on the same structures for 1099 steps of smaller fragments without spin. Its barriers differed from our DFT code's by a mean 0.004 eV (0.6% of their mean size), and by at most 0.03."], "outcome": "The top is a saddle that was converged on DFT's forces, with a negative curvature along its mode. DFT relaxations from its two sides gave the structures before and after it. Those could stop at 0.05 eV/Å, so either may be a shelf and no true minimum.", "top_above_the_reactants_eV": {"rev-vdW-DF2": 0.39, "r²SCAN+rVV10": 0.55, "optB88-vdW": 0.46, "RPBE": 0.52, "range": "0.16 eV, 33% of their mean size (0.16 eV without RPBE)"}, "reaction_energy_eV": {"rev-vdW-DF2": -0.27, "r²SCAN+rVV10": -0.14, "optB88-vdW": -0.2, "RPBE": -0.13, "range": "0.14 eV, 76% of their mean size (0.13 eV without RPBE)", "signs": "agree"}, "rates": {"about": "By transition-state theory, at kT/h over the highest in free energy of the top and the two sides, with no tunnelling, diffusion or count of equivalent paths. Where two fragments meet, a constant is per site, and is to be multiplied by both coverages. The adsorbate's atoms vibrate harmonically on a rigid slab, with imaginary modes and those under 50 cm⁻¹ raised to that, which understates the entropy of what is loosely bound.", "°C": [200, 300, 400], "forward": {"rev-vdW-DF2_zero_point_change_to_the_top_eV": -0.14, "rev-vdW-DF2_prefactor_over_the_top_at_300_°C_per_s": "8.4e+12", "log10_rate_constant_per_s": {"rev-vdW-DF2": [10.2, 10.7, 11.1], "r²SCAN+rVV10": [8.5, 9.3, 9.9], "optB88-vdW": [9.4, 10.1, 10.6], "RPBE": [8.7, 9.5, 10.1], "range": [1.7, 1.4, 1.2], "range_without_RPBE": [1.7, 1.4, 1.2]}}, "backward": {"rev-vdW-DF2_zero_point_change_to_the_top_eV": -0.01, "rev-vdW-DF2_prefactor_over_the_top_at_300_°C_per_s": "1.3e+13", "log10_rate_constant_per_s": {"rev-vdW-DF2": [6.1, 7.4, 8.3], "r²SCAN+rVV10": [5.8, 7.1, 8.1], "optB88-vdW": [6.1, 7.4, 8.3], "RPBE": [6.2, 7.5, 8.4], "range": [0.4, 0.4, 0.3], "range_without_RPBE": [0.3, 0.3, 0.2]}}}, "in_rev-vdW-DF2": {"apart": {"CH3C(CH2)(CH3)NH2*": "C to 2 Co; H to 1 Co; N to 1 Co", "CH3C(CH)(CH3)NH2*": "C to 3 Co; H to 1 Co; N to 1 Co", "H*": "H to 3 Co"}, "along_the_path": {"before": {"eV_against_the_top_on_the_structures_mesh": -0.39, "parting_C1–H3_Å": 1.15, "bonded": "C to 2 Co; H to 1 Co; N to 1 Co"}, "top": {"eV_against_the_top_on_the_structures_mesh": 0.0, "parting_C1–H3_Å": 1.61, "bonded": "C to 3 Co; H to 1 Co; N to 1 Co"}, "after": {"eV_against_the_top_on_the_structures_mesh": -0.55, "parting_C1–H3_Å": 2.62, "bonded": "C to 3 Co; H to 3 Co; N to 1 Co"}}, "at_the_top": {"bonds_to_the_slab_Å": {"C1–Co(s)": [1.96, 2.01, 2.29], "H3–Co(s)": [1.53], "N13–Co(s)": [2.08]}, "own_bonds_Å": {"C1–C4": 1.54, "C4–C5": 1.53, "C4–C9": 1.54, "C4–N13": 1.51}, "bader_charge_e": -0.37, "bader_charges_e": {"C1": -0.39, "C4": 0.33, "C5": 0.01, "C9": 0.01, "N13": -0.98}, "work_function_eV": {"clean": 5.21, "with_it": 3.79}, "d_band_centre_of_the_bonded_atoms_when_clean_eV": -1.39, "moment_of_the_cell_μB": {"clean": 106.89, "with_it": 105.33}, "largest_move_of_a_slab_atom_Å": 0.13, "wavenumbers_cm-1": "876i 78 82 99 197 220 241 252 313 348 367 404 475 521 528 602 749 870 905 916 921 979 1005 1038 1118 1172 1236 1256 1343 1365 1421 1428 1442 1450 1567 1811 2663 2916 2931 2982 2999 3010 3014 3326 3399", "structure_Å": "C1 0.00 0.00 1.52; H2 0.03 -1.03 1.98; H3 -1.60 -0.07 1.42; C4 0.19 0.97 2.71; C5 1.60 0.83 3.30; H6 1.79 -0.22 3.56; H7 1.70 1.45 4.21; H8 2.36 1.13 2.56; C9 -0.86 0.72 3.80; H10 -0.78 -0.32 4.17; H11 -1.88 0.86 3.41; H12 -0.71 1.40 4.65; N13 0.03 2.38 2.19; H14 0.71 3.01 2.63; H15 -0.90 2.74 2.45; Co(s) 0.10 -1.73 0.02; Co(s) -1.19 0.41 0.03; Co(s) 1.29 0.40 0.03; Co(s) 0.08 2.61 0.12"}}, "run_times": ["a search for a fragment's poses with the learned potential PET-MAD (79 atoms): 731 s on 16 vCPUs (Intel Xeon).", "a search for a step's saddles with the learned potential PET-MAD (79 atoms): 543 s on 16 vCPUs (Intel Xeon).", "rev-vdW-DF2 search for a saddle and its ends in our DFT code, with the learned potential PET-MAD choosing the steps, 2 runs (79 atoms): 634 to 1,569 s each on 16 vCPUs (AMD EPYC, Intel Xeon).", "rev-vdW-DF2 relaxation of a slab in our DFT code (64 atoms): 82 s on 16 vCPUs (Intel Xeon).", "rev-vdW-DF2 single point on a slab in our DFT code, with a search for lower electronic states, 3 runs (64 to 79 atoms): 125 to 431 s each on 16 vCPUs (AMD EPYC, Intel Xeon).", "r²SCAN+rVV10 single point on a slab in our DFT code, with a search for lower electronic states, 2 runs (64 to 79 atoms): 301 to 374 s each on 16 vCPUs (AMD EPYC).", "optB88-vdW single point on a slab in our DFT code, with a search for lower electronic states, 2 runs (64 to 79 atoms): 136 to 164 s each on 16 vCPUs (AMD EPYC).", "RPBE single point on a slab in our DFT code, with a search for lower electronic states, 2 runs (64 to 79 atoms): 103 to 289 s each on 16 vCPUs (AMD EPYC, Intel Xeon).", "searches for saddles and their ends with a learned potential, and not DFT (79 atoms): 16 s on one shared H100.", "rev-vdW-DF2 force constants of an adsorbate by finite differences in our DFT code, 3 runs (79 atoms): 583 to 1,290 s each on 16 vCPUs (AMD EPYC, Intel Xeon)."]}